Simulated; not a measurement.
{"formula": "Ti3MnC2As2", "space_group": "P3m1", "property": "electric field gradients and quadrupole couplings", "method": {"name": "r²SCAN", "program": "dft", "known_error": "In our tests on 74 crystals, none a known magnet or with a U, 83 quadrupole couplings lay typically 10% from the measured ones, but small ones can be far off, and in four salts with nearly degenerate d orbitals Fe's Mössbauer splittings were mostly 1.6 to 3 times too large."}, "notes": ["The gradients are for atoms at rest. Vzz is the tensor's principal value of largest size. A coupling is the size of eQVzz/h, for the isotope's tabulated quadrupole moment Q (Stone, IAEA, INDC(NDS)-0833, 2021). A site's number counts its element's sites in the structure's order.", "The gradients are those of the magnetic state, whose order, uneven filling of the orbitals or slight distortion can give a site a gradient or an asymmetry that the structure's symmetry forbids. Where it makes a site's atoms differ, the largest is given. An NQR line leaves out the hyperfine field of that order, which would split it.", "The remaining notes are on the crystal's structure and ground state.", "r²SCAN can give a metal moments that are too large, or that the real one lacks, and can choose the wrong order."], "caution": "Some of these results are doubtful; see the notes after them.", "structure": {"cell": {"a": 3.196, "c": 11.556}, "sites": [["Ti", "1a", 0, 0, 0], ["Ti", "1a", 0, 0, 0.3188], ["Ti", "1b", "1/3", "2/3", 0.5147], ["Mn", "1b", "1/3", "2/3", 0.8193], ["C", "1c", "2/3", "1/3", 0.4169], ["C", "1c", "2/3", "1/3", 0.9062], ["As", "1a", 0, 0, 0.6785], ["As", "1b", "1/3", "2/3", 0.1595]], "relaxed_in": "r²SCAN", "starting_structure": "a calculated one from the Open Quantum Materials Database"}, "values": {"sites": {"Ti1": {"Vzz_1e21_V_per_m2": 1.05, "asymmetry": 0.0, "isotope": "49Ti", "quadrupole_coupling_size_MHz": 6.26, "highest_NQR_line_MHz": 1.34}, "Ti2": {"Vzz_1e21_V_per_m2": 0.17, "asymmetry": 0.0, "isotope": "49Ti", "quadrupole_coupling_size_MHz": 0.987, "highest_NQR_line_MHz": 0.212}, "Ti3": {"Vzz_1e21_V_per_m2": 0.44, "asymmetry": 0.0, "isotope": "49Ti", "quadrupole_coupling_size_MHz": 2.6, "highest_NQR_line_MHz": 0.558}, "Mn": {"Vzz_1e21_V_per_m2": 0.17, "asymmetry": 0.0, "isotope": "55Mn", "quadrupole_coupling_size_MHz": 1.33, "highest_NQR_line_MHz": 0.399}, "C1": {"Vzz_1e21_V_per_m2": 0.17, "asymmetry": 0.0}, "C2": {"Vzz_1e21_V_per_m2": 0.39, "asymmetry": 0.0}, "As1": {"Vzz_1e21_V_per_m2": -8.44, "asymmetry": 0.0, "Vzz_axis": "along c", "isotope": "75As", "quadrupole_coupling_size_MHz": 63.5, "highest_NQR_line_MHz": 31.7}, "As2": {"Vzz_1e21_V_per_m2": -9.81, "asymmetry": 0.0, "Vzz_axis": "along c", "isotope": "75As", "quadrupole_coupling_size_MHz": 73.8, "highest_NQR_line_MHz": 36.9}}}, "ground_state": {"method": "r²SCAN", "program": "dft", "energy_above_hull_meV_per_atom": 93, "magnetic_order": "ferromagnetic", "kind_of_order_is_decided_in_this_method": false}, "notes_on_the_results": {"notes": ["By Löwdin's projections, As1's p orbital along the axis of Vzz holds 1.35 electrons, and the two across it 1.22 each on average; As2's p orbital along the axis of Vzz holds 1.37 electrons, and the two across it 1.22 each on average. These counts move charge from anions to cations, so they compare only between sites with like neighbours, and to about 0.03 electron. In our tests an imbalance of under 0.2 electron followed the gradient poorly.", "At Ti1, Ti2, Ti3, Mn, C1 and C2, a coarser mesh of k-points may change the gradient by up to a quarter, or by 0.04 × 10²¹ V/m² where it is small.", "The remaining notes are on the crystal's structure and ground state.", "The magnetic order is undecided, since the lowest states are too close to rank with confidence."]}, "run_times": {"this_property": ["r²SCAN single point with electric field gradients, 2 runs (8 atoms, spin-polarised): 72 s (2,178 k-points) and 2.0 min (4,500 k-points) on 16 vCPUs (Intel Xeon).", "r²SCAN single point (8 atoms, 1,152 k-points, spin-polarised): 58 s on 16 vCPUs (Intel Xeon).", "Together these used 66 vCPU-minutes."]}}